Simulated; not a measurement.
{"formula": "Sc2Co2CuZn5", "space_group": "P4/mbm", "property": "orbital make-up of the electronic states", "method": {"name": "r²SCAN, with Löwdin's projections of the states", "program": "our DFT code", "known_error": "In our tests on 61 crystals, our DFT code and VASP agreed within 0.05 eV on a centre and 1 point on a share nine times in ten, but another choice of orbitals often changes a share by 10 to 60% of itself, and typically moves a centre by 0.1 eV, or by 0.3 for an early metal's d and 0.7 for a metal's p."}, "notes": ["Our DFT code projects the states on free atoms' orbitals, made orthogonal by Löwdin's method, and our own script averages over energy, so counts and shares are approximate.", "A shell's centre is the mean energy of the middle 80% of its filled states, over all its element's atoms, and its marks are the means around their 10% and 90% points. Its count includes its share of the bonds, so a formally empty shell has one too.", "In our tests against measurement (in arXiv:1505.05245 and arXiv:2007.11150), r²SCAN put the d states of Zn and Cd 1.6 to 3.2 eV too high.", "Energies are from the Fermi level, and states are counted down to −12 eV, or −17 for Sc 3d and Zn 3d. A shell may have gaps between its marks, so its centre is a mean and needn't be a level. Weight in a distant band can pull a mark far out, and the centre too.", "Densities of states are of both spins, and are converged to about 5%, except beside narrow peaks and in dips. Those at the Fermi level are averaged over about 0.1 eV, so beside a steep edge they take in its tail.", "The rest of the states lies in shells that aren't named, such as most elements' outer s, or in no orbital, as between the atoms. Most metals' empty p shells aren't projected on, so their neighbours' counts and shares take in part of that weight.", "The d shell of Sc is wide enough to take in part of the neighbours' states, so its weight in the filled states and at the Fermi level can be too high.", "The remaining notes are on the crystal's structure and ground state.", "r²SCAN puts the magnetic metals Cr, Fe and Co too low in energy beside many of their compounds, so one that has been made can seem unstable, most of all where that element is among its competing phases.", "r²SCAN can give a metal moments that are too large, or that the real one lacks, and can choose the wrong order."], "caution": "The crystal's structure or ground state is in some doubt; see the notes after the results.", "values": {"filled_shells": {"Sc 3d": {"electrons_per_atom": 2.2, "centre_eV": -1.95, "lower_mark_eV": -5.5, "upper_mark_eV": -0.3}, "Co 3d": {"electrons_per_atom": 8.1, "centre_eV": -1.79, "lower_mark_eV": -3.2, "upper_mark_eV": -0.7}, "Cu 3d": {"electrons_per_atom": 9.8, "centre_eV": -3.04, "lower_mark_eV": -3.7, "upper_mark_eV": -2.3}, "Zn 3d": {"electrons_per_atom": 10.0, "centre_eV": -7.5, "lower_mark_eV": -8.0, "upper_mark_eV": -7.1}}, "states_at_the_fermi_level_per_eV_per_atom": 0.56, "mean_states_per_eV_per_atom_in_ranges_from_the_fermi_level": {"−1.5 to 0 eV": 0.77, "−0.3 to 0 eV": 0.52, "0 to 0.3 eV": 0.64, "0 to 1.5 eV": 0.51}, "shares_at_the_fermi_level_percent": {"Sc 3d": 31, "Co 3d": 28, "Cu 3d": 2, "Zn 3d": 1, "the rest": 37}, "states_at_the_fermi_level_per_eV_per_atom_of_its_element": {"Sc 3d": 0.88, "Co 3d": 0.79, "Cu 3d": 0.11, "Zn 3d": 0.014}}, "structure": {"cell": {"a": 8.58, "c": 3.986}, "sites": [["Sc", "4g", 0.1752, 0.6752, 0], ["Co", "4g", 0.3819, 0.8819, 0], ["Cu", "2a", 0, 0, 0], ["Zn", "2c", 0, 0.5, 0.5], ["Zn", "8j", 0.0656, 0.2043, 0.5]], "relaxed_in": "r²SCAN", "starting_structure": "a calculated one from the Alexandria database"}, "ground_state": {"method": "r²SCAN", "program": "our DFT code", "energy_above_hull_meV_per_atom": 128, "magnetic_order": "antiferromagnetic", "kind_of_order_is_decided_in_this_method": false}, "notes_on_the_results": {"notes": ["Within 1.5 eV of the Fermi level the density of states, per eV and atom and averaged over about 0.1 eV, is highest (1.13) at the lower end of that range. Within 1.5 eV of the Fermi level it is lowest (0.31) at +1.20 eV.", "The remaining notes are on the crystal's structure and ground state.", "The magnetic order is undecided, since the lowest states are too close to rank with confidence."]}, "run_times": {"this_property": ["Our DFT code, r²SCAN single point with density of states (40 atoms, 80 k-points, 576-point k-mesh for the density of states, spin-polarised): 4.9 min on 16 vCPUs (Intel Xeon)."]}}